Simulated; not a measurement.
{"formula": "CaLaIrO6", "space_group": "P-31c", "property": "plasma frequency and Fermi velocity", "method": {"name": "r²SCAN", "program": "The DFT code and BoltzTraP2 26.3.1", "known_error": "In our tests on 28 metals, its plasma frequencies missed the measured ones by 13% in the median and were mostly too high, most of all in the magnets Fe and FeSn, at 1.7 and 2.6 times the measured."}, "notes": ["BoltzTraP2 interpolated the bands from 776 irreducible k-points. The sums over the Fermi surface are at 300 K, without spin–orbit coupling. The plasma frequency is Drude's, unscreened. All electrons are taken to have one mean free path λ, which isn't calculated. Correlations that make electrons heavier are left out.", "These are the figures of the magnetic order that is given, and can change much with that order.", "The remaining notes are on the crystal's structure and ground state.", "Without a U, r²SCAN can turn an insulating oxide or halide with moments into a metal.", "The magnetic orders were compared without spin–orbit coupling, which is strong on Ir, and can change which is lowest.", "r²SCAN can give a metal moments that are too large, or that the real one lacks, and can choose the wrong order."], "caution": "The crystal's structure or ground state is in some doubt; see the notes after the results.", "structure": {"cell": {"a": 5.559, "c": 9.825}, "sites": [["Ca", "2c", "1/3", "2/3", 0.25], ["La", "2b", 0, 0, 0], ["Ir", "2d", "2/3", "1/3", 0.25], ["O", "12i", 0.0548, 0.3855, 0.6396]], "relaxed_in": "r²SCAN", "starting_structure": "a calculated one from the Alexandria database"}, "values": {"plasma_frequency_eV": 0.95, "rms_fermi_velocity_1e5_m_per_s": 1.01, "resistivity_times_mean_free_path_1e-16_ohm_m2": 59.4, "lowest_plasma_frequency_eV": 0.92, "highest_plasma_frequency_eV": 1.01, "resistivity_times_mean_free_path_along_best_axis_1e-16_ohm_m2": 52.3, "resistivity_times_mean_free_path_along_worst_axis_1e-16_ohm_m2": 63.8, "spin_polarisation_of_current_percent": 100}, "ground_state": {"method": "r²SCAN", "program": "dft", "energy_above_hull_meV_per_atom": 109, "magnetic_order": "ferromagnetic"}, "notes_on_the_results": {"notes": ["The plasma frequency is 0.92 eV in the ab plane and 1.01 along c, with a root mean square of 0.95.", "The resistivity times λ is 63.8 × 10⁻¹⁶ Ω m² in the ab plane and 52.3 along c, with a harmonic mean of 59.4.", "The mean plasma frequency is 0.95 eV for the majority spin and 0.01 eV for the minority spin, which add in squares. In these sums the two spins have 0.50 and 0.00 states per eV and atom. With one relaxation time, the current's spin polarisation is 100%, in favour of the majority spin.", "The remaining notes are on the crystal's structure and ground state.", "The Ir ions lie on a symmetry axis and, by a rough count from the net moment, may have their d level partly filled. Uniform strains that split it led to no clearly lower state, but no run started from a Jahn–Teller distortion that alternates from ion to ion. So r²SCAN could have missed a gap that needs such a distortion, or an order of the orbitals or charges."]}, "run_times": {"this_property": ["r²SCAN single point with band energies, 8 runs (18 atoms, 384 k-points, spin-polarised): from 22 s (bands at 50 k-points) to 74 s (bands at 388 k-points) on 16 vCPUs (AMD EPYC), summing to 7.0 min.", "BoltzTraP2, band interpolation and Boltzmann transport, 4 runs (18 atoms, 9 bands): from 5 s (50 irreducible k-points) to 9 s (776 irreducible k-points) on 4 vCPUs (AMD EPYC), summing to 25 s.", "Together these used 1.9 vCPU-hours."]}}